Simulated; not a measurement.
{"formula": "Mg2MoO4", "space_group": "P4_122", "property": "shifts of the vibrations at Γ with pressure", "method": {"name": "harmonic modes at Γ, from force constants by displacements in r²SCAN+U, in cells with 2% less and more volume, with the shape and atoms relaxed, in the same magnetic order", "program": "The DFT code, with our own scripts for the modes and their slopes", "known_error": "We haven't tested a magnet's slopes against measurement, but in 14 insulators without moments, half of 62 measured slopes, all under 10 cm⁻¹ per GPa, were met within 0.4."}, "notes": ["A Grüneisen parameter is −d ln ν/d ln V, and a slope is that times the frequency over the bulk modulus, both at zero pressure and 0 K.", "In our tests, two codes' Grüneisen parameters differed by up to 0.15 for lines above 170 cm⁻¹, and mostly by up to 0.4 for those from 90 to 150, and none under 90 was compared. For a line near 90 cm⁻¹ that pressure softens fast, they were −5.9 and −4.4.", "Polar modes are taken at their transverse frequencies.", "The remaining notes are on the crystal's structure and ground state.", "The gap in r²SCAN+U may be too narrow, but a U on Mo or W can also open a gap in a crystal that is really a metal.", "r²SCAN+U can choose the wrong magnetic order, or give one to a crystal that really has none."], "caution": "The crystal's structure or ground state is in some doubt; see the notes after the results.", "values": {"highest_mode_slope_cm-1_per_GPa": 4.3, "highest_mode_gruneisen_parameter": 0.93, "least_gruneisen_parameter_of_modes_from_50_cm-1": -1.01, "modes": [{"frequency_cm-1": 123, "symmetry": "B1", "allowed_in": "Raman", "gruneisen_parameter": -0.5, "slope_cm-1_per_GPa": -0.4, "kinetic_energy_and_motion": "Mo 78%"}, {"frequency_cm-1": 127, "symmetry": "A1", "allowed_in": "Raman", "gruneisen_parameter": -0.8, "slope_cm-1_per_GPa": -0.7, "kinetic_energy_and_motion": "Mo 55%, Mg 23%, O 23%"}, {"frequency_cm-1": 127, "symmetry": "B2", "allowed_in": "Raman", "gruneisen_parameter": -0.8, "slope_cm-1_per_GPa": -0.7, "kinetic_energy_and_motion": "Mo 59%, O 27%"}, {"frequency_cm-1": 130, "symmetry": "A2", "allowed_in": "infrared", "gruneisen_parameter": 0.0, "slope_cm-1_per_GPa": 0.0, "kinetic_energy_and_motion": "Mo 64%, O 19%, Mg 17%"}, {"frequency_cm-1": 159, "symmetry": "E", "allowed_in": "Raman and infrared", "gruneisen_parameter": -0.2, "slope_cm-1_per_GPa": -0.2, "kinetic_energy_and_motion": "Mo 73%, Mg 15%"}, {"frequency_cm-1": 176, "symmetry": "E", "allowed_in": "Raman and infrared", "gruneisen_parameter": -0.48, "slope_cm-1_per_GPa": -0.6, "kinetic_energy_and_motion": "Mo 71%, O 18%"}, {"frequency_cm-1": 179, "symmetry": "B1", "allowed_in": "Raman", "gruneisen_parameter": 0.09, "slope_cm-1_per_GPa": 0.1, "kinetic_energy_and_motion": "Mg 67%, O 33%"}, {"frequency_cm-1": 191, "symmetry": "B2", "allowed_in": "Raman", "gruneisen_parameter": -1.01, "slope_cm-1_per_GPa": -1.3, "kinetic_energy_and_motion": "Mo 67%, O 20%"}, {"frequency_cm-1": 226, "symmetry": "A2", "allowed_in": "infrared", "gruneisen_parameter": 0.26, "slope_cm-1_per_GPa": 0.4, "kinetic_energy_and_motion": "Mg 45%, O 32%, Mo 23%"}, {"frequency_cm-1": 229, "symmetry": "E", "allowed_in": "Raman and infrared", "gruneisen_parameter": 0.56, "slope_cm-1_per_GPa": 0.8, "kinetic_energy_and_motion": "Mg 56%, O 22%, Mo 21%"}, {"frequency_cm-1": 240, "symmetry": "A2", "allowed_in": "infrared", "gruneisen_parameter": 1.11, "slope_cm-1_per_GPa": 1.8, "kinetic_energy_and_motion": "Mg 54%, O 45%"}, {"frequency_cm-1": 249, "symmetry": "B2", "allowed_in": "Raman", "gruneisen_parameter": 1.24, "slope_cm-1_per_GPa": 2.0, "kinetic_energy_and_motion": "Mg 51%, O 47%"}, {"frequency_cm-1": 252, "symmetry": "E", "allowed_in": "Raman and infrared", "gruneisen_parameter": 0.59, "slope_cm-1_per_GPa": 1.0, "kinetic_energy_and_motion": "Mg 66%, O 28%"}, {"frequency_cm-1": 264, "symmetry": "A1", "allowed_in": "Raman", "gruneisen_parameter": 0.77, "slope_cm-1_per_GPa": 1.3, "kinetic_energy_and_motion": "Mg 56%, Mo 31%"}, {"frequency_cm-1": 265, "symmetry": "A2", "allowed_in": "infrared", "gruneisen_parameter": 0.9, "slope_cm-1_per_GPa": 1.6, "kinetic_energy_and_motion": "O 48%, Mg 42%"}, {"frequency_cm-1": 268, "symmetry": "E", "allowed_in": "Raman and infrared", "gruneisen_parameter": 1.05, "slope_cm-1_per_GPa": 1.9, "kinetic_energy_and_motion": "O 49%, Mg 47%"}, {"frequency_cm-1": 269, "symmetry": "B1", "allowed_in": "Raman", "gruneisen_parameter": 1.07, "slope_cm-1_per_GPa": 1.9, "kinetic_energy_and_motion": "Mg 60%, O 40%"}, {"frequency_cm-1": 286, "symmetry": "E", "allowed_in": "Raman and infrared", "gruneisen_parameter": 1.57, "slope_cm-1_per_GPa": 3.0, "kinetic_energy_and_motion": "Mg 60%, O 38%"}, {"frequency_cm-1": 290, "symmetry": "B2", "allowed_in": "Raman", "gruneisen_parameter": 1.1, "slope_cm-1_per_GPa": 2.1, "kinetic_energy_and_motion": "Mg 56%, Mo 24%, O 20%"}, {"frequency_cm-1": 337, "symmetry": "A2", "allowed_in": "infrared", "gruneisen_parameter": 1.74, "slope_cm-1_per_GPa": 3.9, "kinetic_energy_and_motion": "Mg 50%, O 48%; stretches Mg–O"}, {"frequency_cm-1": 341, "symmetry": "E", "allowed_in": "Raman and infrared", "gruneisen_parameter": 1.03, "slope_cm-1_per_GPa": 2.3, "kinetic_energy_and_motion": "O 69%, Mg 28%"}, {"frequency_cm-1": 342, "symmetry": "A1", "allowed_in": "Raman", "gruneisen_parameter": 1.21, "slope_cm-1_per_GPa": 2.7, "kinetic_energy_and_motion": "O 87%"}, {"frequency_cm-1": 345, "symmetry": "B2", "allowed_in": "Raman", "gruneisen_parameter": 1.84, "slope_cm-1_per_GPa": 4.2, "kinetic_energy_and_motion": "O 59%, Mg 29%; stretches Mg–O"}, {"frequency_cm-1": 348, "symmetry": "E", "allowed_in": "Raman and infrared", "gruneisen_parameter": 1.19, "slope_cm-1_per_GPa": 2.7, "kinetic_energy_and_motion": "O 69%, Mo 18%"}, {"frequency_cm-1": 355, "symmetry": "B1", "allowed_in": "Raman", "gruneisen_parameter": 1.41, "slope_cm-1_per_GPa": 3.3, "kinetic_energy_and_motion": "Mg 70%, O 27%"}, {"frequency_cm-1": 365, "symmetry": "B2", "allowed_in": "Raman", "gruneisen_parameter": 1.84, "slope_cm-1_per_GPa": 4.4, "kinetic_energy_and_motion": "O 58%, Mg 36%; stretches Mg–O"}, {"frequency_cm-1": 366, "symmetry": "E", "allowed_in": "Raman and infrared", "gruneisen_parameter": 1.97, "slope_cm-1_per_GPa": 4.8, "kinetic_energy_and_motion": "Mg 54%, O 41%; stretches Mg–O"}, {"frequency_cm-1": 375, "symmetry": "A1", "allowed_in": "Raman", "gruneisen_parameter": 1.72, "slope_cm-1_per_GPa": 4.3, "kinetic_energy_and_motion": "Mg 75%, O 21%"}, {"frequency_cm-1": 384, "symmetry": "E", "allowed_in": "Raman and infrared", "gruneisen_parameter": 1.72, "slope_cm-1_per_GPa": 4.4, "kinetic_energy_and_motion": "O 59%, Mg 39%; stretches Mg–O"}, {"frequency_cm-1": 386, "symmetry": "A2", "allowed_in": "infrared", "gruneisen_parameter": 1.64, "slope_cm-1_per_GPa": 4.2, "kinetic_energy_and_motion": "O 58%, Mg 35%; stretches Mg–O"}, {"frequency_cm-1": 396, "symmetry": "B1", "allowed_in": "Raman", "gruneisen_parameter": 1.67, "slope_cm-1_per_GPa": 4.4, "kinetic_energy_and_motion": "O 66%, Mg 34%; stretches Mg–O"}, {"frequency_cm-1": 411, "symmetry": "A2", "allowed_in": "infrared", "gruneisen_parameter": 2.0, "slope_cm-1_per_GPa": 5.5, "kinetic_energy_and_motion": "Mg 59%, O 39%; stretches Mg–O"}, {"frequency_cm-1": 411, "symmetry": "E", "allowed_in": "Raman and infrared", "gruneisen_parameter": 1.33, "slope_cm-1_per_GPa": 3.6, "kinetic_energy_and_motion": "Mg 51%, O 43%"}, {"frequency_cm-1": 423, "symmetry": "E", "allowed_in": "Raman and infrared", "gruneisen_parameter": 1.63, "slope_cm-1_per_GPa": 4.6, "kinetic_energy_and_motion": "Mg 51%, O 49%; stretches Mg–O"}, {"frequency_cm-1": 425, "symmetry": "A1", "allowed_in": "Raman", "gruneisen_parameter": 1.45, "slope_cm-1_per_GPa": 4.1, "kinetic_energy_and_motion": "O 86%; stretches Mg–O"}, {"frequency_cm-1": 434, "symmetry": "A2", "allowed_in": "infrared", "gruneisen_parameter": 1.38, "slope_cm-1_per_GPa": 4.0, "kinetic_energy_and_motion": "O 59%, Mg 23%, Mo 18%; stretches Mo–O and Mg–O"}, {"frequency_cm-1": 438, "symmetry": "E", "allowed_in": "Raman and infrared", "gruneisen_parameter": 1.14, "slope_cm-1_per_GPa": 3.3, "kinetic_energy_and_motion": "O 91%; stretches Mo–O"}, {"frequency_cm-1": 441, "symmetry": "A2", "allowed_in": "infrared", "gruneisen_parameter": 1.38, "slope_cm-1_per_GPa": 4.0, "kinetic_energy_and_motion": "O 54%, Mg 33%"}, {"frequency_cm-1": 442, "symmetry": "B2", "allowed_in": "Raman", "gruneisen_parameter": 1.59, "slope_cm-1_per_GPa": 4.7, "kinetic_energy_and_motion": "O 59%, Mg 40%; stretches Mg–O"}, {"frequency_cm-1": 455, "symmetry": "B1", "allowed_in": "Raman", "gruneisen_parameter": 1.48, "slope_cm-1_per_GPa": 4.5, "kinetic_energy_and_motion": "O 78%"}, {"frequency_cm-1": 456, "symmetry": "E", "allowed_in": "Raman and infrared", "gruneisen_parameter": 1.51, "slope_cm-1_per_GPa": 4.6, "kinetic_energy_and_motion": "O 74%, Mg 20%; stretches Mg–O"}, {"frequency_cm-1": 459, "symmetry": "B2", "allowed_in": "Raman", "gruneisen_parameter": 1.01, "slope_cm-1_per_GPa": 3.1, "kinetic_energy_and_motion": "O 73%, Mg 21%"}, {"frequency_cm-1": 473, "symmetry": "B1", "allowed_in": "Raman", "gruneisen_parameter": 1.47, "slope_cm-1_per_GPa": 4.6, "kinetic_energy_and_motion": "O 80%, Mg 20%; stretches Mg–O"}, {"frequency_cm-1": 475, "symmetry": "B2", "allowed_in": "Raman", "gruneisen_parameter": 0.76, "slope_cm-1_per_GPa": 2.4, "kinetic_energy_and_motion": "O 61%, Mg 24%"}, {"frequency_cm-1": 476, "symmetry": "A1", "allowed_in": "Raman", "gruneisen_parameter": 0.87, "slope_cm-1_per_GPa": 2.7, "kinetic_energy_and_motion": "O 97%; stretches Mo–O"}, {"frequency_cm-1": 514, "symmetry": "E", "allowed_in": "Raman and infrared", "gruneisen_parameter": 1.47, "slope_cm-1_per_GPa": 5.0, "kinetic_energy_and_motion": "O 83%; stretches Mg–O"}, {"frequency_cm-1": 534, "symmetry": "A1", "allowed_in": "Raman", "gruneisen_parameter": 1.84, "slope_cm-1_per_GPa": 6.5, "kinetic_energy_and_motion": "O 85%; stretches Mg–O"}, {"frequency_cm-1": 536, "symmetry": "B1", "allowed_in": "Raman", "gruneisen_parameter": 1.08, "slope_cm-1_per_GPa": 3.8, "kinetic_energy_and_motion": "O 77%, Mg 16%; stretches Mg–O"}, {"frequency_cm-1": 547, "symmetry": "B2", "allowed_in": "Raman", "gruneisen_parameter": 1.95, "slope_cm-1_per_GPa": 7.1, "kinetic_energy_and_motion": "O 86%; stretches Mg–O and Mo–O"}, {"frequency_cm-1": 550, "symmetry": "E", "allowed_in": "Raman and infrared", "gruneisen_parameter": 1.54, "slope_cm-1_per_GPa": 5.6, "kinetic_energy_and_motion": "O 86%; stretches Mg–O"}, {"frequency_cm-1": 559, "symmetry": "A2", "allowed_in": "infrared", "gruneisen_parameter": 1.85, "slope_cm-1_per_GPa": 6.9, "kinetic_energy_and_motion": "O 87%; stretches Mg–O and Mo–O"}, {"frequency_cm-1": 567, "symmetry": "E", "allowed_in": "Raman and infrared", "gruneisen_parameter": 1.21, "slope_cm-1_per_GPa": 4.5, "kinetic_energy_and_motion": "O 79%; stretches Mo–O and Mg–O"}, {"frequency_cm-1": 573, "symmetry": "B1", "allowed_in": "Raman", "gruneisen_parameter": 1.62, "slope_cm-1_per_GPa": 6.2, "kinetic_energy_and_motion": "O 88%; stretches Mo–O and Mg–O"}, {"frequency_cm-1": 578, "symmetry": "E", "allowed_in": "Raman and infrared", "gruneisen_parameter": 1.58, "slope_cm-1_per_GPa": 6.0, "kinetic_energy_and_motion": "O 81%; stretches Mo–O and Mg–O"}, {"frequency_cm-1": 591, "symmetry": "A1", "allowed_in": "Raman", "gruneisen_parameter": 1.1, "slope_cm-1_per_GPa": 4.3, "kinetic_energy_and_motion": "O 91%; stretches Mo–O and Mg–O"}, {"frequency_cm-1": 602, "symmetry": "A2", "allowed_in": "infrared", "gruneisen_parameter": 1.54, "slope_cm-1_per_GPa": 6.2, "kinetic_energy_and_motion": "O 80%; stretches Mg–O and Mo–O"}, {"frequency_cm-1": 608, "symmetry": "B2", "allowed_in": "Raman", "gruneisen_parameter": 1.42, "slope_cm-1_per_GPa": 5.7, "kinetic_energy_and_motion": "O 89%; stretches Mg–O and Mo–O"}, {"frequency_cm-1": 633, "symmetry": "E", "allowed_in": "Raman and infrared", "gruneisen_parameter": 1.27, "slope_cm-1_per_GPa": 5.3, "kinetic_energy_and_motion": "O 85%; stretches Mg–O and Mo–O"}, {"frequency_cm-1": 658, "symmetry": "B1", "allowed_in": "Raman", "gruneisen_parameter": 0.92, "slope_cm-1_per_GPa": 4.0, "kinetic_energy_and_motion": "O 97%; stretches Mo–O"}, {"frequency_cm-1": 685, "symmetry": "E", "allowed_in": "Raman and infrared", "gruneisen_parameter": 0.95, "slope_cm-1_per_GPa": 4.3, "kinetic_energy_and_motion": "O 95%; stretches Mo–O"}, {"frequency_cm-1": 700, "symmetry": "A1", "allowed_in": "Raman", "gruneisen_parameter": 0.93, "slope_cm-1_per_GPa": 4.3, "kinetic_energy_and_motion": "O 97%; stretches Mo–O"}], "bulk_modulus_GPa": 151, "percent_change_of_axes_for_1_percent_of_volume": {"a": 0.32, "c": 0.37}}, "structure": {"cell": {"a": 6.028, "c": 8.674}, "sites": [["Mg", "4a", 0, 0.2456, 0], ["Mg", "4c", 0.2453, 0.2453, 0.375], ["Mo", "4b", 0.5, 0.2466, 0], ["O", "8d", 0.0225, 0.2581, 0.7582], ["O", "8d", 0.2546, 0.4842, 0.9939]], "relaxed_in": "r²SCAN+U (U = 2.7 eV on Mo)", "starting_structure": "a calculated one from the Alexandria database"}, "ground_state": {"method": "r²SCAN+U", "program": "dft", "energy_above_hull_meV_per_atom": 30, "magnetic_order": "antiferromagnetic"}, "notes_on_the_results": {"notes": ["A separate calculation of its harmonic spectrum, by frozen waves, found no imaginary mode at its own wavevectors.", "The remaining notes are on the crystal's structure and ground state.", "A U works against bonds between atoms of Mo or W, and favours moments in their place. In this crystal, atoms of Mo or W have moments, and their polyhedra share edges or faces. Not all such neighbours really bond. But if these do, their moments, their couplings and the gap may be false, and a form with shorter bonds may be more stable. An oxide may also seem much more stable than it is: of 36 with such moments, the U lowered the energy above the hull in 28, and by over 100 meV per atom in 11."]}, "run_times": {"this_property": ["r²SCAN+U relaxation in a fixed cell, 5 runs (56 atoms, 54 k-points, spin-polarised): from 62 s (2 steps) to 2.0 min (6 steps) on 16 vCPUs (AMD EPYC), summing to 7.8 min.", "r²SCAN+U finite-difference Γ-point phonons with their ground state, 3 runs (56 atoms, 36 k-points, spin-polarised): 17 to 19 min each on 16 vCPUs (AMD EPYC), summing to 53 min.", "Together these used 16 vCPU-hours."]}}